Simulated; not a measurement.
{"formula": "KNb2PS10", "space_group": "Pca2_1", "property": "orbital make-up of the electronic states", "method": {"name": "r²SCAN+rVV10, with Löwdin's projections of the states", "program": "our DFT code", "known_error": "In our tests on 61 crystals, our DFT code and VASP agreed within 0.05 eV on a centre and 1 point on a share nine times in ten, but another choice of orbitals often changes a share by 10 to 60% of itself, and typically moves a centre by 0.1 eV, or by 0.3 for an early metal's d and 0.7 for a metal's p."}, "notes": ["Our DFT code projects the states on free atoms' orbitals, made orthogonal by Löwdin's method, and our own script averages over energy, so counts and shares are approximate.", "A shell's centre is the mean energy of the middle 80% of its filled states, over all its element's atoms, and its marks are the means around their 10% and 90% points. Its count includes its share of the bonds, so a formally empty shell has one too.", "Energies are from the valence-band top, and states are counted down to −17 eV. A shell may have gaps between its marks, so its centre is a mean and needn't be a level. Weight in a distant band can pull a mark far out, and the centre too.", "The shares of the highest filled and the lowest empty state are means over any states that are degenerate with them. Those within 0.3 eV can differ, since a flatter band nearby can outweigh that state.", "The rest of the states lies in shells that aren't named, such as most elements' outer s, or in no orbital, as between the atoms. Most metals' empty p shells aren't projected on, so their neighbours' counts and shares take in part of that weight.", "The remaining notes are on the crystal's structure and ground state.", "The gap in r²SCAN+rVV10 is typically 20 to 30% too narrow, by our tests."], "structure": {"cell": {"a": 13.027, "b": 7.484, "c": 13.308}, "sites": [["K", "4a", 0.1183, 0.002, 0], ["Nb", "4a", 0.0249, 0.5521, 0.2346], ["Nb", "4a", 0.1842, 0.5722, 0.7356], ["P", "4a", 0.1608, 0.9028, 0.3128], ["S", "4a", 0.0327, 0.8966, 0.222], ["S", "4a", 0.0503, 0.6329, 0.8717], ["S", "4a", 0.0539, 0.6548, 0.6076], ["S", "4a", 0.0996, 0.397, 0.5971], ["S", "4a", 0.1082, 0.3795, 0.867], ["S", "4a", 0.1504, 0.0869, 0.4187], ["S", "4a", 0.1683, 0.6414, 0.3669], ["S", "4a", 0.1708, 0.5552, 0.1055], ["S", "4a", 0.1756, 0.3394, 0.2002], ["S", "4a", 0.2065, 0.9153, 0.7301]], "relaxed_in": "r²SCAN+rVV10", "starting_structure": "a calculated one from the Materials Project"}, "values": {"filled_shells": {"K 3p": {"electrons_per_atom": 6.0, "centre_eV": -14.03, "lower_mark_eV": -14.1, "upper_mark_eV": -13.9}, "Nb 4d": {"electrons_per_atom": 4.0, "centre_eV": null, "lower_mark_eV": null, "upper_mark_eV": -0.3}, "P 3p": {"electrons_per_atom": 2.8, "centre_eV": null, "lower_mark_eV": null, "upper_mark_eV": -4.3}, "S 3p": {"electrons_per_atom": 4.4, "centre_eV": -3.64, "lower_mark_eV": -6.9, "upper_mark_eV": -1.3}}, "shares_within_0.3_eV_of_the_valence_band_top_percent": {"Nb 4d": 66, "S 3p": 30, "the rest": 4}, "shares_within_0.3_eV_of_the_conduction_band_bottom_percent": {"S 3p": 58, "Nb 4d": 31, "P 3p": 1, "the rest": 10}, "shares_of_the_highest_filled_state_percent": {"Nb 4d": 66, "S 3p": 30, "the rest": 4}, "shares_of_the_lowest_empty_state_percent": {"S 3p": 62, "Nb 4d": 28, "P 3p": 1, "the rest": 9}}, "ground_state": {"method": "r²SCAN+rVV10", "program": "our DFT code", "energy_above_hull_meV_per_atom": 0, "magnetic_order": "none"}, "notes_on_the_results": {"notes": ["Part of Nb 4d lies far down, among the s bands, which pull its lower mark down to −10.0 eV, and can pull its centre too, which comes out at −3.28 eV, so neither is given as a value.", "Part of P 3p lies far down, among the s bands, which pull its lower mark down to −13.5 eV, and can pull its centre too, which comes out at −8.27 eV, so neither is given as a value.", "The highest energy at which K 3p holds most of the states is −13.96 eV, and the next band begins 0.40 eV above that."]}, "run_times": {"this_property": ["Our DFT code, r²SCAN+rVV10 single point with density of states (56 atoms, 36 k-points, 200-point k-mesh for the density of states): 8.2 min on 16 vCPUs (AMD EPYC)."]}}